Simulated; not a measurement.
{"formula": "Y2AuSe", "space_group": "Cmcm", "property": "plasma frequency and Fermi velocity", "method": {"name": "r²SCAN", "program": "The DFT code and BoltzTraP2 26.3.1", "known_error": "In our tests on 28 metals, its plasma frequencies missed the measured ones by 13% in the median and were mostly too high, most of all in the magnets Fe and FeSn, at 1.7 and 2.6 times the measured."}, "notes": ["BoltzTraP2 interpolated the bands from 3513 irreducible k-points. The sums over the Fermi surface are at 300 K, without spin–orbit coupling. The plasma frequency is Drude's, unscreened. All electrons are taken to have one mean free path λ, which isn't calculated. Correlations that make electrons heavier are left out."], "structure": {"cell": {"a": 3.947, "b": 22.831, "c": 4.288}, "sites": [["Y", "4c", 0, 0.0657, 0.25], ["Y", "4c", 0, 0.3204, 0.25], ["Au", "4c", 0, 0.4542, 0.25], ["Se", "4c", 0, 0.1929, 0.25]], "relaxed_in": "r²SCAN", "starting_structure": "a calculated one from the Alexandria database"}, "values": {"plasma_frequency_eV": 3.32, "rms_fermi_velocity_1e5_m_per_s": 4.61, "resistivity_times_mean_free_path_1e-16_ohm_m2": 21.8, "lowest_plasma_frequency_eV": 1.82, "highest_plasma_frequency_eV": 4.36, "resistivity_times_mean_free_path_along_best_axis_1e-16_ohm_m2": 12.5, "resistivity_times_mean_free_path_along_worst_axis_1e-16_ohm_m2": 65.6}, "ground_state": {"method": "r²SCAN", "program": "dft", "energy_above_hull_meV_per_atom": 4, "magnetic_order": "none"}, "notes_on_the_results": {"notes": ["The plasma frequency is 4.36 eV along a, 3.28 along c and 1.82 along b, with a root mean square of 3.32. On their own k-mesh, these sums have 0.48 states per eV and atom at the Fermi level.", "The resistivity times λ is 12.5 × 10⁻¹⁶ Ω m² along a, 23.8 along c and 65.6 along b, with a harmonic mean of 21.8."]}, "run_times": {"this_property": ["r²SCAN single point with band energies (8 atoms, 240 k-points, bands at 85 k-points): 21 s on 4 vCPUs (AMD EPYC).", "r²SCAN single point with band energies, 10 runs (8 atoms, 240 k-points): from 13 s (bands at 238 k-points) to 41 s (bands at 1,171 k-points) on 16 vCPUs (AMD EPYC), summing to 4.2 min.", "BoltzTraP2, band interpolation and Boltzmann transport, 4 runs (8 atoms, 6 bands): from 3 s (85 irreducible k-points) to 10 s (1,296 irreducible k-points) on 4 vCPUs (AMD EPYC), summing to 21 s.", "BoltzTraP2, band interpolation and Boltzmann transport (8 atoms, 6 bands, 3,513 irreducible k-points): 45 s on 32 vCPUs (AMD EPYC).", "Together these used 93 vCPU-minutes."]}}